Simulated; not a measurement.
{"formula": "Sc2MgZr", "space_group": "R3m", "property": "magnetic ground state among collinear orders", "method": {"name": "r²SCAN", "program": "dft", "known_error": "On metals with no moment on V to Ni or in an f shell in our tests, it told rightly whether a magnet has a net moment or is an antiferromagnet in 4 of 7, gave moments to 7 of 18 that have no magnetic order, and made weak magnets' moments several times too large. Its competing phases and elements may have used any of our builds. Put on one zero, their energies agreed within 0.13 meV per atom in nine of ten, but about one magnetic run in fifty ended in another state."}, "notes": ["The moments are spins alone, and a site's is that within a sphere whose radius is about 0.4 of its atom's shortest bond.", "A label such as Sc1 counts that element's sites, in the structure's order.", "The polarisation is averaged over about 0.1 eV."], "caution": "Some of these results are doubtful; see the notes after them.", "values": {"magnetic_order": "ferrimagnetic", "kind_of_order_is_decided_in_this_method": false, "net_moment_μB_per_formula_unit": 0.13, "magnetisation_T": 0.016, "site_moments_μB": {"Sc1": -0.19, "Sc2": 0.27}, "spin_polarisation_at_fermi_level_percent": 4, "list_of_orders": [{"order": "the ground state's order (spins opposed in all of the Sc1–Sc2 pairs at 5.46 Å)", "energy_meV_per_magnetic_atom": 0}, {"order": "spins opposed in 3/4 of the Sc1–Sc2 pairs at 5.46 Å", "energy_meV_per_magnetic_atom": 2.9}, {"order": "spins opposed in 1/4 of the Sc1–Sc2 pairs at 5.46 Å", "energy_meV_per_magnetic_atom": 6.5}, {"order": "parallel spins", "energy_meV_per_magnetic_atom": 7.9}]}, "structure": {"cell": {"a": 3.241, "c": 31.798}, "sites": [["Sc", "3a", 0, 0, 0], ["Sc", "3a", 0, 0, 0.172], ["Mg", "3a", 0, 0, 0.4194], ["Zr", "3a", 0, 0, 0.5858]], "relaxed_in": "r²SCAN", "starting_structure": "a calculated one from the Alexandria database"}, "ground_state": {"method": "r²SCAN", "program": "dft", "energy_above_hull_meV_per_atom": 68}, "notes_on_the_results": {"notes": ["Another order lies about as low in the rougher runs, and the net moment is small, so the kind of order isn't decided.", "By their coarse meshes of k-points, the list's energies can be several meV off.", "Another structure of this formula, one from OQMD in space group P4/mmm, lies 68 meV per atom below the crystal.", "Spins are parallel out to 3.24 Å, and opposed in all of the Sc1–Sc2 pairs at 5.46 Å and in none of the Sc1–Sc1 pairs at 5.61 Å. DFT often gives a metal weak moments that the real one lacks, so this one's may not be real.", "This is the lowest state found from nine collinear starts. The list's distances and energies, per Sc, are from rougher runs with fewer k-points, on the structure relaxed from parallel spins. Some spins of a parallel start turned over by themselves, so there is no relaxed parallel state to compare with. The list leaves out further states, from +12.9 up."]}}